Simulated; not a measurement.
{"formula": "TiSnS4", "space_group": "P2/m", "property": "relaxed structure and formation energy", "method": {"name": "r²SCAN+rVV10", "program": "dft", "known_error": "On layered crystals in our tests, it missed measured formation enthalpies by 0.08 eV per atom and volumes by 1.9% on average. Its competing phases and elements may have used any of our builds. Put on one zero, their energies agreed within 0.13 meV per atom in nine of ten, but about one magnetic run in fifty ended in another state."}, "notes": ["A learned potential took the relaxation's first steps, and DFT finished it. No distortion of lower symmetry was looked for, except any that an order of spins or orbitals brings, so the crystal may be unstable against one.", "The values with spin–orbit coupling rest on a further run, with no atom moved. All the others leave it out.", "The hull is built from a list of measured and predicted phases of these elements, in the same method. Most of those were relaxed by a learned potential and then loosely by DFT, which in a few left the potential's cell as it was.", "In our tests the cohesive energies of 22 transition metals missed by 0.4 eV per atom on average, and a compound carries its elements' errors in proportion.", "A label such as S1 counts that element's sites, in the structure's order.", "Our list of phases has no other structure of this formula, so none was compared."], "caution": "Some of these results are doubtful; see the notes after them.", "structure": {"cell": {"a": 6.24, "b": 3.535, "c": 5.831, "beta": 91.04}, "sites": [["Ti", "1a", 0, 0, 0], ["Sn", "1e", 0.5, 0.5, 0], ["S", "2m", 0.3207, 0, 0.7532], ["S", "2n", 0.1543, 0.5, 0.2406]], "relaxed_in": "r²SCAN+rVV10", "before_relaxation": {"source": "a calculated one from the Alexandria database", "space_group": "P2/m", "cell": {"a": 6.306, "b": 3.549, "c": 6.48, "beta": 91.11}, "sites": [["Ti", "1a", 0, 0, 0], ["Sn", "1e", 0.5, 0.5, 0], ["S", "2m", 0.3184, 0, 0.7761], ["S", "2n", 0.1531, 0.5, 0.2179]]}}, "values": {"formation_energy_eV_per_atom": -0.945, "energy_above_hull_meV_per_atom": 73, "cohesive_energy_eV_per_atom": 4.39, "band_gap_eV": 0.0, "states_at_fermi_level_per_eV_per_atom": 0.06, "unenhanced_sommerfeld_coefficient_mJ_per_K2_per_mol_of_atoms": 0.14, "density_g_per_cm3": 3.81, "volume_Å3_per_atom": 21.44, "magnetic_order": "none", "formation_energy_with_spin_orbit_eV_per_atom": -0.943, "band_gap_with_spin_orbit_eV": 0.0, "states_at_fermi_level_with_spin_orbit_per_eV_per_atom": 0.06, "dimensions_of_bonding": 2, "is_polar": false, "nearest_neighbours_Å": {"Ti–S": 2.44, "Sn–S": 2.53}, "neighbours": {"Ti": "6 S (4 at 2.44 and 2 at 2.49 Å) [TiS₆ octahedron]", "Sn": "6 S (4 at 2.53 and 2 at 2.59 Å) [SnS₆ octahedron, angles 87 to 93°]", "S1": "1 Ti at 2.49 Å and 2 Sn at 2.53 Å", "S2": "2 Ti at 2.44 Å and 1 Sn at 2.59 Å"}, "shortest_distances_of_other_pairs_Å": {"Ti–Ti": 3.54, "Sn–Sn": 3.54, "Ti–Sn": 3.59}, "lowest_mixture_of_other_formulas": [{"formula": "SnS2", "space_group": "P-3m1", "share_of_atoms": 0.5, "formation_energy_eV_per_atom": -0.521, "structure_is_from": "the Materials Project"}, {"formula": "TiS2", "space_group": "P-3m1", "share_of_atoms": 0.5, "formation_energy_eV_per_atom": -1.515, "structure_is_from": "the Materials Project"}], "energy_above_that_mixture_meV_per_atom": 73}, "notes_on_the_results": {"notes": ["The states at the Fermi level are averaged over about 0.1 eV. Its bands overlap so little that this average may be what gives it most of them, so they and the Sommerfeld coefficient are only rough.", "Through its 6 S, Ti shares edges with 2 Ti and 4 Sn. Through its 6 S, Sn shares edges with 4 Ti and 2 Sn.", "The strongest bonds, judged by their lengths, form layers, and the shortest contact between those is S–S at 3.61 Å.", "The formation energy is relative to ω-Ti (lower in r²SCAN+rVV10 than its usual form), grey Sn and orthorhombic S₈.", "No lower state came from starting with parallel spins.", "It has no gap, as the valence and conduction bands overlap, by at least 0.07 eV.", "With spin–orbit coupling it has no gap, as the valence and conduction bands overlap by at least 0.07 eV. Without it there is none, as they overlap by at least 0.07 eV. The two overlaps come from different k-points, so a change in them needn't all be the coupling's.", "Its bands, in r²SCAN+rVV10, touch or overlap only slightly, and that functional can close a real gap."]}, "run_times": {"relaxation_and_ground_state": ["The learned potential PET-MAD, first guess at the structure, which DFT may not use (6 atoms): 16 s on 4 vCPUs (AMD EPYC).", "r²SCAN+rVV10 single point, 4 runs (6 atoms): from 8 s (72 k-points, spin-polarised) to 15 s (240 k-points, spin-polarised, light settings) on 4 vCPUs (AMD EPYC), summing to 42 s.", "r²SCAN+rVV10 relaxation, 3 runs (6 atoms): from 10 s (288 k-points, 6 steps) to 15 s (672 k-points, 5 steps) on 16 vCPUs (AMD EPYC), summing to 36 s.", "r²SCAN+rVV10 single point with band energies, 2 runs (6 atoms, 350 k-points): 10 s (bands at 486 k-points) and 14 s (bands at 1,606 k-points) on 16 vCPUs (AMD EPYC).", "r²SCAN+rVV10 single point with band energies, 2 runs (6 atoms, 350 k-points): 8 s (bands at 9 k-points) and 10 s (bands at 24 k-points) on 4 vCPUs (AMD EPYC).", "r²SCAN+rVV10 single point with density of states (6 atoms, 160 k-points, 1,280-point k-mesh for the density of states): 8 s on 16 vCPUs (AMD EPYC).", "r²SCAN+rVV10+SOC single point with density of states (6 atoms, 160 k-points, 1,280-point k-mesh for the density of states): 14 s on 16 vCPUs (AMD EPYC).", "r²SCAN+rVV10+SOC single point with band energies (6 atoms, 160 k-points, bands at 15 k-points): 6 s on 16 vCPUs (AMD EPYC).", "Together these used 29 vCPU-minutes."]}}